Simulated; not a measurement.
{"formula": "CsNaBe2F6", "space_group": "C2/c", "property": "spin–orbit splittings at the band edges", "method": {"name": "r²SCAN with spin–orbit coupling", "program": "dft", "known_error": "In our tests on 11 semiconductors with no atom heavier than tellurium, r²SCAN's split-off energies were typically 5% under the measured ones (in Carrier and Wei, arXiv:cond-mat/0403409), while its gaps are usually too narrow, and its spin splittings have had only one test against measurement (Sakano et al., arXiv:1205.3005)."}, "notes": ["The bands, and so the gap, were made self-consistent with spin–orbit coupling, with no atom moved.", "The crystal has an inversion, which with time reversal keeps every level twofold, so no band's spins are split.", "The remaining notes are on the crystal's structure and ground state.", "The gap of a halide in r²SCAN is typically 25 to 35% too narrow, by our tests."], "values": {"r²SCAN_gap_without_the_coupling_eV": 7.75, "r²SCAN_gap_with_the_coupling_eV": 7.74, "valence_top_at": "Γ", "conduction_bottom_at": "Γ", "valence_spin_splitting_meV": 0, "valence_spin_splitting_coefficient_α_eV_Å": 0, "conduction_spin_splitting_meV": 0, "conduction_spin_splitting_coefficient_α_eV_Å": 0}, "structure": {"cell": {"a": 10.218, "b": 10.611, "c": 5.25, "beta": 99.01}, "sites": [["Cs", "4e", 0, 0.1934, 0.25], ["Na", "4e", 0, 0.6, 0.25], ["Be", "8f", 0.2252, 0.0764, 0.8121], ["F", "8f", 0.1245, 0.4323, 0.1387], ["F", "8f", 0.1593, 0.2039, 0.7759], ["F", "8f", 0.1747, 0.004, 0.0502]], "relaxed_in": "r²SCAN", "starting_structure": "a calculated one from the Alexandria database"}, "ground_state": {"method": "r²SCAN", "program": "dft", "energy_above_hull_meV_per_atom": 35, "magnetic_order": "none"}, "notes_on_the_results": {"notes": ["Without the coupling, neither edge is a threefold level that lies clear of the other bands, so no split-off energy is given."]}, "run_times": {"this_property": ["r²SCAN+SOC single point with band energies (20 atoms, 36 k-points, with a search for the band edges over many further k-points): 10 s on 16 vCPUs (Intel Xeon)."]}}